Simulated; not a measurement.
{"what": "The least recoil energy that knocks Cu off a surface, as in sputtering and in the ion step of plasma atomic layer etching", "surface": "bare Cu(100)", "kick": "It's given to the Cu atom, 50° from the outward normal, towards one azimuth that was drawn at random from those with no atom straight ahead.", "series": "Other records change the material, its ending, the modifier, its coverage, the kicked atoms or the angle.", "method": "Born–Oppenheimer molecular dynamics in plane-wave PAW DFT, with r²SCAN in VASP, a cutoff of 400 eV and no dipole correction. It has a shifted 2×2 mesh, Gaussian smearing of 0.2 eV, whose free energy it follows, and the PAW file Cu.", "search": "The kicked atoms are given one common velocity, and the rest start still, at 0 K. Velocity Verlet moves them on VASP's forces, with no thermostat and a time step that keeps each move under about 0.1 Å. As bonds stretch, the electrons are solved again from spin-polarised starts, and a lower state is taken. A trial near the threshold then goes back to about where that state became the lower. The energy that it still gains is added to the outward motion of the kicked atoms and their ligands. A trial ends once the leading atom has turned back, or has come clear, with whatever it carries, by 2.5 Å more than the covalent radii's sum and at least 4 Å, or by 0.8 Å less once it's over the whole slab and pulled by under 0.2 eV/Å. One that does neither in 1.6 ps or 700 steps, or that nears the slab's next image, counts as not leaving. One that is clear counts as leaving if it has energy to spare. That is its kinetic energy along the normal, less the binding that remains and the numerical drift of the total energy, of which a hot molecule, or one with atoms that weren't kicked, is charged only its rise's share. The binding comes from the slab and the fragment calculated apart, each neutral and as it stands. Kicks are tried until one that takes it off and one that doesn't lie within 6%. That assumes that a stronger kick never does less, which can fail where the atom runs into others or can take them with it. Where that seemed likely, a weaker kick was tried too.", "limits": "This is one site and one direction, and counts only the first flight. What leaves is taken to be neutral, and the electrons stay in their lowest state that was found. Their total spin is free to change, which a real flight may be too quick for, and would then cost more. There are no vibrations, which would spread the threshold, and no spin–orbit coupling, which would lower it for a heavy open-shell atom. It isn't the ion energy at which sputtering begins, since an ion passes on only part of its energy, and that has to be turned outwards.", "check_against_measurements": "Three thresholds in r²SCAN were checked against electron-beam damage. A threshold's largest part is the energy to free an atom, which was checked by 24 elements' cohesive energies, without zero-point or spin–orbit terms. In r²SCAN those are a mean of 0.36 eV (6%) off, and the differences between elements 0.51 eV (25%), of which 94% have the right sign. The three thresholds meet the marks that were set beforehand, but those differences miss theirs, of 20%, so a comparison between elemental solids is rough. Cu's own cohesive energy is 3.86 eV, 10.7% over the measured one (Kittel, 2005).", "slab": "Cu₈₀, over 101 Å². The slab was cut from the bulk crystal, with 5 atomic layers. The lowest 2 are held at the bulk's places. Its lattice is r²SCAN+rVV10's, from our DFT code. Its free atoms were relaxed in r²SCAN in VASP, to a largest force of 0.04 eV/Å. The relaxation was local, and in this one cell, so it can miss a reconstruction of the real face.", "threshold_in_r²SCAN": {"eV": 8.77, "between_eV": [8.34, 8.799], "found": "where the spare energy vanishes, by interpolation", "the_Cu_leaves_just_above_it_as": "Cu", "ratio_to_the_frozen_removal_energy": 1.93, "note": "After a kick of 8.34 eV, Cu comes clear, but too slowly along the normal to get away. It then still has 3.0 eV of sideways motion, and wasn't followed further, so it might bounce off, and a kick under this threshold remove it in the end."}, "the_kicked_atoms": {"about": "In r²SCAN, before the kick. Bonds are judged by distance, up to 1.25 times the covalent radii's sum, but none is counted between a compound's cations, and only one for an H on a non-metal. Bader's charges scatter by about 0.1 e between like atoms.", "kicked_mass_Da": 63.5, "depth_of_the_Cu_under_the_highest_atom_Å": 0.0, "bonds_to_the_rest_Å": {"Cu–Cu": [2.48, 2.48, 2.48, 2.48, 2.52, 2.52, 2.52, 2.52]}, "in_the_way": "Going straight, a kicked Cu would pass 1.94 Å from Cu 76. They're 2.52 Å apart at rest, and their covalent radii sum to 2.64. So it probably has to squeeze past, and the threshold may not be a measure of its bonds alone.", "Bader_charges_e": {"the_kicked_Cu": -0.02, "mean_of_the_atoms_that_hold_it": {"Cu": 0.0}}}, "frozen_removal_energy": {"about": "The energy to take the kicked atoms far away with every atom frozen, theirs and the slab's, as single points on the r²SCAN structure. The slab and the free atoms are each neutral, and each the lowest that a few starting spins led to. The other methods start from r²SCAN's electronic states, and only rVV10 has long-range dispersion. Nothing relaxes, so it's more than a desorption energy.", "eV": {"r²SCAN": 4.54, "r²SCAN+rVV10": 4.8, "PBEsol": 4.76, "RPBE": 3.43}, "the_methods": "agree that it costs energy", "spread_eV": 1.37, "spread_%_of_r²SCAN's": 30.2, "moments_in_r²SCAN_μB": {"free Cu": 1, "the slab that is left": 0.0}}, "trials_in_r²SCAN": [{"kick_eV": 8.34, "outcome": "Cu comes clear, but would fall back", "after_fs": 243, "steps_calculated": 107, "highest_rise_Å": 4.44, "spare_eV": -0.26, "gained_by_changes_of_spin_state_eV": 0.02, "drift_of_the_total_energy_%_of_the_kick": 3.1}, {"kick_eV": 8.799, "outcome": "Cu leaves", "after_fs": 196, "steps_calculated": 88, "highest_rise_Å": 4.38, "kinetic_energy_along_the_normal_eV": 0.4, "binding_that_remains_eV": 0.13, "spare_eV": 0.02, "gained_by_changes_of_spin_state_eV": 0.02, "drift_of_the_total_energy_%_of_the_kick": 2.8}, {"kick_eV": 9.283, "outcome": "Cu leaves", "after_fs": 170, "steps_calculated": 81, "highest_rise_Å": 4.27, "kinetic_energy_along_the_normal_eV": 0.68, "binding_that_remains_eV": 0.16, "spare_eV": 0.3, "gained_by_changes_of_spin_state_eV": 0.02, "drift_of_the_total_energy_%_of_the_kick": 2.3}, {"kick_eV": 10.36, "outcome": "Cu leaves", "after_fs": 154, "steps_calculated": 80, "highest_rise_Å": 4.39, "kinetic_energy_along_the_normal_eV": 1.23, "binding_that_remains_eV": 0.13, "spare_eV": 0.87, "gained_by_changes_of_spin_state_eV": 0.04, "drift_of_the_total_energy_%_of_the_kick": 2.2}], "the_slowest_flight_that_left": {"about": "In r²SCAN, after the kick of 8.799 eV. The rise, the kinetic energy and the pull are along the normal, for the centre of mass of the kicked atoms with any ligands that hung on them, less any that have broken away. Their moment is that within the PAW spheres, which hold only part of it.", "columns": ["fs", "rise_Å", "kinetic_energy_eV", "the_cell's_potential_energy_eV", "pull_back_eV_per_Å", "moment_μB"], "rows": [[15.43, 0.51, 3.42, 0.95, 0.45, 0.0], [32.56, 1.06, 3.58, 1.65, -0.35, 0.0], [46.33, 1.52, 3.49, 1.83, 0.73, 0.0], [62.44, 2.02, 2.92, 2.49, 1.31, 0.0], [81.45, 2.55, 2.16, 3.1, 1.53, 0.0], [101.61, 3.02, 1.46, 3.72, 1.42, 0.0], [128.06, 3.5, 0.83, 4.37, 1.06, 0.0], [164.03, 4.0, 0.51, 4.78, 0.43, 0.26]], "hardest_pull_eV_per_Å": 1.56, "at_a_rise_of_Å": 2.66, "as_Cu_comes_clear": {"angle_from_the_normal_deg": 71, "kinetic_energy_of_its_sideways_motion_eV": 3.3, "kinetic_energy_of_the_slab_eV": 0.32, "largest_move_of_an_atom_of_the_slab_Å": 0.46}}, "least_energy_of_a_particle_that_could_give_the_kick": {"about": "By the kinematics of one elastic head-on collision, from the r²SCAN threshold. They hold only for one direct hit from behind the atom, as by an electron that has crossed a thin foil, and aren't thresholds for a plasma's ions.", "an_ion_eV": {"He": 39.3, "Ne": 12.0, "Ar": 9.25, "Kr": 8.94, "Xe": 9.98}, "an_electron_keV": 211.0}, "tests_of_the_method": {"The frozen removal energy in r²SCAN on a Γ-centred 3×3 mesh": {"eV": 4.42, "difference_eV": -0.13, "difference_%": -2.8}}, "structure": {"about": "In Å, with atoms counted from 0.", "cell": [[10.07, 0.0, 0.0], [0.0, 10.07, 0.0], [0.0, 0.0, 21.1]], "symbols": ["Cu", "Cu", "Cu", "Cu", "Cu", "Cu", "Cu", "Cu", "Cu", "Cu", "Cu", "Cu", "Cu", "Cu", "Cu", "Cu", "Cu", "Cu", "Cu", "Cu", "Cu", "Cu", "Cu", "Cu", "Cu", "Cu", "Cu", "Cu", "Cu", "Cu", "Cu", "Cu", "Cu", "Cu", "Cu", "Cu", "Cu", "Cu", "Cu", "Cu", "Cu", "Cu", "Cu", "Cu", "Cu", "Cu", "Cu", "Cu", "Cu", "Cu", "Cu", "Cu", "Cu", "Cu", "Cu", "Cu", "Cu", "Cu", "Cu", "Cu", "Cu", "Cu", "Cu", "Cu", "Cu", "Cu", "Cu", "Cu", "Cu", "Cu", "Cu", "Cu", "Cu", "Cu", "Cu", "Cu", "Cu", "Cu", "Cu", "Cu"], "positions": [[1.259, 1.259, 2.0], [1.259, 3.776, 2.0], [1.259, 6.294, 2.0], [1.259, 8.811, 2.0], [3.776, 1.259, 2.0], [3.776, 3.776, 2.0], [3.776, 6.294, 2.0], [3.776, 8.811, 2.0], [6.294, 1.259, 2.0], [6.294, 3.776, 2.0], [6.294, 6.294, 2.0], [6.294, 8.811, 2.0], [8.811, 1.259, 2.0], [8.811, 3.776, 2.0], [8.811, 6.294, 2.0], [8.811, 8.811, 2.0], [2.518, 2.518, 3.78], [2.518, 5.035, 3.78], [2.518, 7.552, 3.78], [2.518, 0.0, 3.78], [5.035, 2.518, 3.78], [5.035, 5.035, 3.78], [5.035, 7.552, 3.78], [5.035, 0.0, 3.78], [7.552, 2.518, 3.78], [7.552, 5.035, 3.78], [7.552, 7.552, 3.78], [7.552, 0.0, 3.78], [0.0, 2.518, 3.78], [0.0, 5.035, 3.78], [0.0, 7.552, 3.78], [0.0, 0.0, 3.78], [3.776, 3.776, 5.568], [3.777, 6.292, 5.567], [3.776, 8.81, 5.567], [3.777, 1.258, 5.567], [6.294, 3.776, 5.567], [6.294, 6.294, 5.567], [6.293, 8.811, 5.567], [6.294, 1.258, 5.567], [8.811, 3.776, 5.567], [8.812, 6.294, 5.568], [8.811, 8.812, 5.568], [8.812, 1.259, 5.567], [1.259, 3.777, 5.567], [1.259, 6.294, 5.567], [1.259, 8.811, 5.567], [1.258, 1.259, 5.567], [5.035, 5.034, 7.359], [5.035, 7.551, 7.358], [5.035, -0.001, 7.358], [5.035, 2.516, 7.357], [7.553, 5.036, 7.357], [7.553, 7.553, 7.358], [7.552, 0.001, 7.358], [7.552, 2.518, 7.357], [0.0, 5.036, 7.357], [0.0, 7.554, 7.358], [-0.001, 0.002, 7.359], [0.0, 2.52, 7.357], [2.518, 5.035, 7.358], [2.518, 7.552, 7.357], [2.517, 0.0, 7.356], [2.517, 2.518, 7.357], [6.294, 6.293, 9.086], [6.295, 8.811, 9.085], [6.291, 1.259, 9.086], [6.295, 3.775, 9.087], [8.81, 6.296, 9.086], [8.813, 8.813, 9.086], [8.809, 1.262, 9.086], [8.813, 3.778, 9.087], [1.258, 6.295, 9.086], [1.262, 8.813, 9.086], [1.257, 1.261, 9.086], [1.26, 3.778, 9.086], [3.775, 6.291, 9.086], [3.777, 8.81, 9.087], [3.774, 1.256, 9.086], [3.778, 3.773, 9.086]], "held_atoms": [0, 1, 2, 3, 4, 5, 6, 7, 8, 9, 10, 11, 12, 13, 14, 15, 16, 17, 18, 19, 20, 21, 22, 23, 24, 25, 26, 27, 28, 29, 30, 31], "kicked_atoms": [64], "direction_of_the_kick": [-0.636, 0.427, 0.643], "moves_of_over_0.2_Å_by_the_end_of_the_trial_at_8.799_eV": {"Cu 49": [-0.12, 0.03, 0.27], "Cu 61": [-0.01, -0.06, 0.2], "Cu 64": [-4.66, 4.4, 4.38], "Cu 68": [-0.26, 0.0, 0.06], "Cu 76": [-0.12, 0.01, 0.21], "Cu 77": [-0.09, 0.01, 0.45]}}, "run_times": ["r²SCAN relaxation in VASP (80 atoms): 916 s on 32 vCPUs (AMD EPYC).", "single point in VASP (r²SCAN), 8 runs (79 to 80 atoms): 537 to 2,070 s each on 32 vCPUs (AMD EPYC, Intel Xeon).", "single points of a free atom or molecule in VASP, in several spin states (r²SCAN) (1 atoms): 79 s on 16 vCPUs (AMD EPYC).", "a leg of a r²SCAN trajectory in VASP, 16 runs (80 atoms): 1,321 to 8,530 s each on 32 vCPUs (AMD EPYC, Intel Xeon).", "single points in VASP (r²SCAN, r²SCAN+rVV10, PBEsol, RPBE), 2 runs (79 to 80 atoms): 893 to 947 s each on 32 vCPUs (AMD EPYC, Intel Xeon).", "single points of a free atom or molecule in VASP, in several spin states (r²SCAN, r²SCAN+rVV10, PBEsol, RPBE) (1 atoms): 105 s on 16 vCPUs (AMD EPYC).", "r²SCAN single point in VASP, with Bader's charges by critic2 (80 atoms): 440 s on 32 vCPUs (AMD EPYC)."]}